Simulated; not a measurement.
{"formula": "Rb3CaAs2O6", "space_group": "P-3m1", "property": "electric field gradients and quadrupole couplings", "method": {"name": "r²SCAN", "program": "dft", "known_error": "In our tests on 74 crystals, none a known magnet or with a U, 83 quadrupole couplings lay typically 10% from the measured ones, but small ones can be far off, and in four salts with nearly degenerate d orbitals Fe's Mössbauer splittings were mostly 1.6 to 3 times too large."}, "notes": ["The gradients are for atoms at rest. Vzz is the tensor's principal value of largest size. A coupling is the size of eQVzz/h, for the isotope's tabulated quadrupole moment Q (Stone, IAEA, INDC(NDS)-0833, 2021). A site's number counts its element's sites in the structure's order.", "The gradients are those of the magnetic state, whose order, uneven filling of the orbitals or slight distortion can give a site a gradient or an asymmetry that the structure's symmetry forbids. Where it makes a site's atoms differ, the largest is given. An NQR line leaves out the hyperfine field of that order, which would split it.", "The remaining notes are on the crystal's structure and ground state.", "Without a U, r²SCAN can turn an insulating oxide or halide with moments into a metal.", "r²SCAN can give a metal moments that are too large, or that the real one lacks, and can choose the wrong order."], "caution": "Some of these results are doubtful; see the notes after them.", "values": {"sites": {"Rb1": {"Vzz_1e21_V_per_m2": -8.04, "asymmetry": 0.0, "isotope": "87Rb", "quadrupole_coupling_size_MHz": 26.0, "highest_NQR_line_MHz": 13.0}, "Rb2": {"Vzz_1e21_V_per_m2": 6.1, "asymmetry": 0.0, "isotope": "87Rb", "quadrupole_coupling_size_MHz": 19.7, "highest_NQR_line_MHz": 9.85}, "Ca": {"Vzz_1e21_V_per_m2": 0.23, "asymmetry": 0.0, "isotope": "43Ca", "quadrupole_coupling_size_MHz": 0.23, "highest_NQR_line_MHz": 0.049}, "As": {"Vzz_1e21_V_per_m2": -14.3, "asymmetry": 0.0, "Vzz_axis": "along c", "isotope": "75As", "quadrupole_coupling_size_MHz": 108, "highest_NQR_line_MHz": 53.8}, "O": {"Vzz_1e21_V_per_m2": 10.7, "asymmetry": 0.19, "isotope": "17O", "quadrupole_coupling_size_MHz": 6.6, "highest_NQR_line_MHz": 1.97}}}, "structure": {"cell": {"a": 6.04, "c": 7.312}, "sites": [["Rb", "1a", 0, 0, 0], ["Rb", "2d", "1/3", "2/3", 0.3282], ["Ca", "1b", 0, 0, 0.5], ["As", "2d", "1/3", "2/3", 0.7835], ["O", "6i", 0.1814, 0.8186, 0.6898]], "relaxed_in": "r²SCAN", "starting_structure": "a calculated one from the Alexandria database"}, "ground_state": {"method": "r²SCAN", "program": "dft", "energy_above_hull_meV_per_atom": 64, "magnetic_order": "ferromagnetic", "kind_of_order_is_decided_in_this_method": false}, "notes_on_the_results": {"notes": ["By Löwdin's projections, As's p orbital along the axis of Vzz holds 1.07 electrons, and the two across it 0.65 each on average. These counts move charge from anions to cations, so they compare only between sites with like neighbours, and to about 0.03 electron. In our tests such counts followed large changes of a gradient, but not always those of about 10%.", "At Rb1, Rb2, Ca and O, a coarser mesh of k-points may change the gradient by up to a quarter, or by 0.04 × 10²¹ V/m² where it is small.", "The remaining notes are on the crystal's structure and ground state.", "The magnetic order is undecided, since a rougher run with opposed spins, which are slight within the atomic spheres, ended near or below parallel spins and wasn't followed up.", "The ground state's Fermi level lies about 0.4 eV below a gap of about 3.6 eV, with 1 hole between them for every 12 atoms."]}, "run_times": {"this_property": ["r²SCAN single point with electric field gradients, 2 runs (12 atoms, spin-polarised): 25 s (448 k-points) and 42 s (972 k-points) on 16 vCPUs (Intel Xeon).", "r²SCAN single point (12 atoms, 448 k-points, spin-polarised): 40 s on 16 vCPUs (Intel Xeon).", "Together these used 29 vCPU-minutes."]}}